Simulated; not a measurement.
{"material": "amorphous SiO₂/largely crystalline HfO₂ with an oxide layer of 50% Al and 50% In", "family": "dipole layers between amorphous silica and largely crystalline hafnia", "design": {"dopant": "Al", "codopant": "In", "share": 50}, "added_cations_1e14_per_cm2": {"Al": 3.63, "In": 3.63}, "method": "Learned potentials made this structure. NEP89 quenched the two films, and PET-MAD relaxed them, and then, with every mass set to 25 u, melted the middle of the stack at 5000 K, held it at 3200 K for 4.5 ps, cooled it to 1400 K in 9 ps and then to 100 K, and relaxed it. r²SCAN at 500 eV (PAW, Γ point, dipole correction) then relaxed it for up to 12 steps, towards 0.12 eV/Å. Atoms tagged 0 stayed where the potentials put them, and those tagged 2 moved as one body. The undoped stacks' and crystalline oxides' values were calculated beforehand in the DFT code, with the same PAW files. A threshold shift is the vacuum step of a blank, which is the same stack with a layer of HfO₂, less this stack's.", "check_against_measurements": "This method missed its check: for six elements, differences between mean shifts were 0.32 V off, where 0.25 was allowed and predicting no change gives 0.44. That supports a large change's direction, and not its size. The other quantities are unchecked. Measured with Al alone, in other stacks: +40 mV for each 10¹⁴/cm² (Suarez-Segovia et al., IEEE Electron Device Letters), and +0.12 V for 0.56 nm of its oxide (Zheng et al., IEEE Transactions on Electron Devices, 2022). No measured shift was compared for In.", "limits": "There is no silicon channel, gate metal or fixed charge, and the layer was put at the interface by hand. The potentials have no explicit long-range electrostatics. PET-MAD's energies favour large dipoles more than r²SCAN's do, so it probably exaggerates differences between layers. The slab's free faces can set its gap. The melt's height is fixed by an assumed volume for each oxide, which the added thickness mostly repeats.", "note": "This is one small glass. Its step scatters from glass to glass by 0.6 to 1.2 V, depending on the layer, so only the mean of many is a prediction. A state's shares are as the DFT code divides it among the atoms, and another division would give other shares.", "zero_of_the_shifts": "The blank only adds HfO₂ to HfO₂, which should shift nothing, yet its vacuum step lies 0.26 ± 0.05 V from that of the stack with no layer, for an unknown cause. So the zero of these shifts is unsure by about that much, and those from the blank were mostly more negative than the measured ones.", "threshold_shift_of_all_cells_V": {"mean": 0.037, "standard_error": 0.075, "cells": 128, "mean_from_the_stack_with_no_layer": 0.302}, "r2SCAN": {"vacuum_step_hafnia_less_silica_eV": -0.579, "slab_gap_eV": 2.969, "highest_filled_state_shares": {"Si": 0.0, "O": 0.95, "Hf": 0.01, "Al": 0.04, "In": 0.01}, "lowest_empty_state_shares": {"Si": 0.03, "O": 0.57, "Hf": 0.06, "Al": 0.02, "In": 0.33}, "threshold_shift_V": -0.383, "largest_force_left_eV_per_angstrom": 0.525, "dopants": {"Al": {"effective_coordination_number": 4.54, "oxygen_bond_angstrom": 1.816, "share_of_its_oxygens_on_Si": 0.2, "share_of_its_oxygens_on_Hf": 0.67}, "In": {"effective_coordination_number": 4.49, "oxygen_bond_angstrom": 2.107, "share_of_its_oxygens_on_Si": 0.22, "share_of_its_oxygens_on_Hf": 0.72}}, "Si_O_Si_bridges": 44, "oxygens_on_one_Si": 7, "O_O_bonds": 0}, "structure_from_the_learned_potentials": {"cell_angstrom": [10.5, 10.5, 29.0], "elements": "Si O Si O O Si Si O Si O O O O Si O Si O O O O Si O Si O O Si Si Si O O O O Si O O Si O O O Si O O O Si O Si O O O O O O O Si Si O O O O O O O Si Si Si O Si O O Si O O Hf Hf Hf Hf Hf O O O Hf Hf O Hf Hf O O O O O O Hf O O O O O O Hf Hf O Hf O O O O O O Hf O O O Hf O Hf O Hf Hf O O O O O Hf O Hf O O O O O Hf Hf O Hf Hf O O O O O O O O Al In O O Al In Al O O O O O O Al In O O O O In", "tags": "11110010100100000000010111100001010100101010001010110011000111111111001122212222211122112112121211111212111212122212112122121212122112212111212211111111111111111111", "positions_angstrom": [[7.112, 4.79, 9.187], [5.271, 4.661, 16.212], [2.878, 1.164, 14.22], [1.648, 9.292, 12.909], [0.617, 8.298, 5.882], [5.634, 7.336, 8.562], [5.495, 3.91, 11.535], [6.863, 6.361, 9.012], [0.307, 9.183, 12.07], [8.092, 10.269, 7.958], [0.619, 5.64, 6.017], [5.324, 7.989, 9.99], [3.835, 1.949, 5.391], [0.667, 4.243, 6.847], [4.625, 6.351, 7.736], [8.202, 0.136, 6.363], [4.425, 3.103, 7.633], [7.179, 9.641, 5.551], [0.771, 4.534, 8.446], [8.822, 2.155, 8.592], [4.677, 1.736, 8.471], [5.831, 4.124, 9.964], [8.435, 2.931, 7.225], [4.771, 10.114, 11.524], [9.58, 5.099, 12.446], [3.144, 6.047, 11.599], [4.238, 1.151, 11.47], [1.352, 7.004, 6.477], [7.817, 1.752, 6.24], [5.42, 7.312, 5.39], [9.778, 3.491, 6.525], [0.514, 9.132, 10.441], [3.579, 0.453, 6.034], [6.935, 4.388, 12.337], [2.006, 3.444, 6.415], [5.046, 8.491, 11.495], [9.753, 10.49, 5.883], [1.272, 7.04, 8.111], [3.756, 7.51, 11.962], [5.799, 8.831, 5.956], [5.307, 2.355, 11.916], [2.869, 7.014, 5.929], [3.048, 1.268, 12.58], [7.788, 0.97, 9.006], [6.238, 1.427, 8.795], [0.658, 9.84, 6.379], [8.374, 4.5, 10.177], [2.009, 0.063, 5.825], [0.148, 6.215, 10.333], [0.725, 9.852, 7.988], [7.977, 0.585, 10.565], [9.864, 10.476, 12.286], [3.978, 0.544, 7.612], [3.627, 3.347, 6.237], [0.143, 6.25, 11.952], [3.011, 8.964, 9.314], [5.976, 8.555, 7.549], [4.214, 4.76, 5.638], [7.401, 4.099, 7.748], [1.705, 5.943, 12.426], [10.127, 7.708, 12.423], [3.902, 1.646, 9.934], [8.508, 4.096, 11.732], [1.272, 5.848, 9.254], [8.583, 0.936, 12.043], [2.694, 5.772, 10.035], [1.517, 9.184, 9.21], [8.942, 2.567, 11.994], [4.566, 9.791, 5.473], [4.319, 6.324, 6.133], [3.558, 10.23, 14.797], [1.106, 2.526, 17.787], [6.842, 4.395, 22.078], [9.429, 2.642, 23.177], [4.179, 9.644, 23.17], [9.782, 6.222, 15.708], [9.431, 9.641, 23.174], [8.282, 0.895, 23.602], [5.433, 6.142, 21.594], [2.711, 6.144, 21.789], [1.595, 4.395, 22.081], [5.281, 6.074, 19.441], [3.78, 2.618, 17.805], [10.432, 2.77, 19.548], [9.428, 6.14, 23.176], [5.473, 4.397, 23.553], [4.086, 10.145, 17.595], [1.3, 4.366, 19.976], [0.222, 7.897, 23.543], [8.039, 6.606, 14.633], [9.29, 1.137, 19.254], [1.595, 7.895, 22.073], [6.481, 2.442, 17.884], [8.281, 4.395, 23.605], [4.013, 0.939, 19.782], [0.222, 4.39, 23.551], [5.366, 6.502, 14.579], [1.299, 0.871, 19.922], [2.549, 7.776, 18.107], [2.621, 0.908, 18.339], [4.087, 4.376, 19.719], [6.844, 7.89, 22.075], [6.214, 6.742, 17.654], [2.708, 2.647, 21.793], [6.61, 0.878, 19.926], [4.03, 8.002, 19.436], [6.574, 9.627, 18.033], [0.184, 2.637, 21.595], [5.32, 2.758, 19.526], [7.963, 6.14, 21.783], [6.566, 7.853, 19.966], [5.43, 2.653, 21.594], [6.846, 0.894, 22.075], [2.708, 9.645, 21.782], [10.476, 9.588, 19.399], [5.471, 0.896, 23.542], [7.755, 0.788, 18.007], [5.183, 9.733, 19.486], [8.282, 7.887, 23.602], [6.833, 2.975, 14.874], [7.958, 2.646, 21.788], [3.032, 7.898, 23.6], [9.061, 9.544, 17.913], [4.179, 2.646, 23.179], [9.358, 4.35, 19.254], [1.593, 0.894, 22.075], [10.125, 4.325, 15.557], [3.032, 0.893, 23.601], [9.264, 7.833, 19.768], [0.181, 9.646, 21.589], [5.473, 7.895, 23.546], [7.799, 7.951, 18.304], [5.181, 2.706, 16.218], [3.031, 4.398, 23.61], [4.18, 6.145, 23.179], [10.343, 6.094, 19.412], [5.431, 9.64, 21.586], [9.141, 6.576, 17.546], [8.722, 1.366, 16.156], [6.526, 4.456, 19.948], [0.188, 6.14, 21.596], [1.492, 9.643, 17.955], [0.222, 0.89, 23.549], [7.955, 9.642, 21.793], [6.57, 7.745, 14.166], [2.357, 8.431, 14.584], [6.257, 8.82, 15.439], [6.259, 8.171, 12.504], [4.906, 6.449, 16.376], [0.065, 2.372, 15.862], [4.949, 9.815, 15.997], [1.264, 6.114, 17.935], [1.295, 7.906, 19.85], [1.35, 1.252, 14.761], [6.017, 0.799, 15.875], [3.805, 6.036, 17.825], [7.651, 0.711, 13.316], [7.417, 1.32, 14.902], [2.561, 4.381, 18.276], [3.643, 7.901, 16.189], [3.741, 2.337, 14.913], [4.256, 4.882, 11.964], [0.768, 7.369, 15.292], [6.716, 4.936, 14.562]]}, "structure_after_r2SCAN": {"cell_angstrom": [10.5, 10.5, 29.0], "elements": "Si O Si O O Si Si O Si O O O O Si O Si O O O O Si O Si O O Si Si Si O O O O Si O O Si O O O Si O O O Si O Si O O O O O O O Si Si O O O O O O O Si Si Si O Si O O Si O O Hf Hf Hf Hf Hf O O O Hf Hf O Hf Hf O O O O O O Hf O O O O O O Hf Hf O Hf O O O O O O Hf O O O Hf O Hf O Hf Hf O O O O O Hf O Hf O O O O O Hf Hf O Hf Hf O O O O O O O O Al In O O Al In Al O O O O O O Al In O O O O In", "tags": "11110010100100000000010111100001010100101010001010110011000111111111001122212222211122112112121211111212111212122212112122121212122112212111212211111111111111111111", "positions_angstrom": [[7.078, 4.778, 9.187], [4.804, 4.838, 15.937], [2.508, 1.341, 13.965], [1.481, 9.334, 12.613], [0.617, 8.298, 5.882], [5.634, 7.336, 8.562], [5.428, 3.95, 11.53], [6.863, 6.361, 9.012], [0.026, 9.175, 12.006], [8.092, 10.269, 7.958], [0.619, 5.64, 6.017], [5.187, 8.02, 9.926], [3.835, 1.949, 5.391], [0.667, 4.243, 6.847], [4.625, 6.351, 7.736], [8.202, 0.136, 6.363], [4.425, 3.103, 7.633], [7.179, 9.641, 5.551], [0.771, 4.534, 8.446], [8.822, 2.155, 8.592], [4.677, 1.736, 8.471], [5.778, 4.139, 9.95], [8.435, 2.931, 7.225], [4.633, 10.199, 11.486], [9.552, 5.059, 12.402], [3.092, 6.1, 11.608], [4.072, 1.223, 11.402], [1.352, 7.004, 6.477], [7.817, 1.752, 6.24], [5.42, 7.312, 5.39], [9.778, 3.491, 6.525], [0.068, 9.199, 10.362], [3.579, 0.453, 6.034], [6.875, 4.419, 12.294], [2.006, 3.444, 6.415], [4.921, 8.58, 11.42], [9.753, 10.49, 5.883], [1.272, 7.04, 8.111], [3.674, 7.578, 11.957], [5.799, 8.831, 5.956], [5.142, 2.406, 11.9], [2.869, 7.014, 5.929], [2.748, 1.377, 12.328], [7.788, 0.97, 9.006], [6.238, 1.427, 8.795], [0.658, 9.84, 6.379], [8.339, 4.459, 10.162], [2.009, 0.063, 5.825], [0.112, 6.247, 10.312], [0.725, 9.852, 7.988], [7.95, 0.569, 10.542], [9.571, 10.396, 12.44], [3.978, 0.544, 7.612], [3.627, 3.347, 6.237], [0.08, 6.231, 11.928], [2.754, 9.053, 9.716], [5.976, 8.555, 7.549], [4.214, 4.76, 5.638], [7.401, 4.099, 7.748], [1.642, 5.996, 12.432], [9.999, 7.661, 12.434], [3.835, 1.708, 9.864], [8.434, 4.086, 11.728], [1.25, 5.861, 9.248], [8.397, 0.946, 12.052], [2.655, 5.798, 10.05], [1.299, 9.264, 9.34], [8.851, 2.552, 12.029], [4.566, 9.791, 5.473], [4.319, 6.324, 6.133], [3.287, 10.485, 14.549], [0.504, 2.738, 17.448], [6.103, 4.608, 21.697], [8.69, 2.855, 22.796], [3.44, 9.857, 22.789], [9.645, 6.463, 15.669], [8.692, 9.854, 22.793], [7.544, 1.108, 23.221], [4.694, 6.356, 21.213], [1.972, 6.357, 21.408], [0.856, 4.608, 21.7], [4.521, 6.307, 19.08], [3.18, 2.819, 17.431], [9.735, 2.961, 19.174], [8.69, 6.353, 22.795], [4.734, 4.61, 23.172], [3.458, 10.456, 17.257], [0.59, 4.59, 19.589], [-0.516, 8.11, 23.162], [7.895, 6.802, 14.502], [8.603, 1.323, 18.918], [0.857, 8.108, 21.692], [5.89, 2.708, 17.61], [7.542, 4.608, 23.224], [3.288, 1.158, 19.482], [-0.517, 4.603, 23.17], [5.198, 6.698, 14.388], [0.586, 1.081, 19.554], [1.745, 7.933, 17.592], [1.976, 1.124, 17.991], [3.354, 4.617, 19.304], [6.106, 8.103, 21.694], [5.579, 6.869, 17.387], [1.969, 2.86, 21.412], [5.898, 1.043, 19.532], [3.288, 8.188, 18.934], [5.803, 9.797, 17.628], [-0.555, 2.85, 21.214], [4.621, 2.992, 19.157], [7.224, 6.354, 21.402], [5.828, 8.099, 19.598], [4.691, 2.866, 21.212], [6.107, 1.108, 21.694], [1.969, 9.858, 21.4], [9.779, 9.819, 19.012], [4.733, 1.109, 23.161], [7.04, 0.988, 17.675], [4.429, 9.917, 19.121], [7.543, 8.1, 23.221], [6.377, 3.159, 14.636], [7.219, 2.859, 21.407], [2.293, 8.111, 23.219], [8.347, 9.758, 17.556], [3.44, 2.859, 22.798], [8.632, 4.526, 18.904], [0.854, 1.107, 21.694], [9.838, 4.579, 15.284], [2.293, 1.106, 23.22], [8.539, 8.061, 19.424], [-0.558, 9.859, 21.208], [4.734, 8.108, 23.165], [7.106, 8.157, 17.939], [4.655, 2.912, 15.907], [2.293, 4.611, 23.229], [3.442, 6.358, 22.798], [9.59, 6.277, 19.083], [4.692, 9.853, 21.205], [8.478, 6.766, 17.237], [8.275, 1.627, 15.923], [5.786, 4.688, 19.587], [-0.551, 6.353, 21.215], [0.827, 9.875, 17.604], [-0.517, 1.103, 23.168], [7.216, 9.855, 21.412], [6.436, 7.929, 14.04], [2.205, 8.663, 14.335], [6.109, 9.075, 15.246], [6.192, 8.301, 12.357], [4.405, 6.602, 16.045], [-0.39, 2.55, 15.49], [4.646, 9.896, 15.884], [0.436, 6.198, 17.488], [0.577, 8.031, 19.367], [0.961, 1.368, 14.492], [5.613, 1.009, 15.708], [3.033, 6.224, 17.287], [7.287, 0.809, 13.175], [6.985, 1.512, 14.697], [1.856, 4.547, 17.855], [3.519, 8.236, 15.884], [3.259, 2.635, 14.556], [4.216, 4.953, 11.96], [0.699, 7.821, 15.536], [6.559, 5.147, 14.572]]}, "run_times": ["melt and quench of 2 cells with the learned potential PET-MAD, 64 runs (164 atoms): 1,983 to 5,738 s each on 4 vCPUs (AMD EPYC, Intel Xeon).", "r²SCAN relaxation, 128 runs (164 atoms): 97 to 1,461 s each on 16 vCPUs (AMD EPYC, Intel Xeon).", "HSE06 single point, 4 runs (164 atoms): 412 to 609 s each on 16 vCPUs (AMD EPYC)."]}